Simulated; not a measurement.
{"material": "amorphous SiO₂/largely crystalline HfO₂ with an oxide layer of 75% Ga and 25% Mo", "family": "dipole layers between amorphous silica and largely crystalline hafnia", "design": {"dopant": "Mo", "codopant": "Ga", "share": 75}, "added_cations_1e14_per_cm2": {"Ga": 5.44, "Mo": 1.81}, "method": "Learned potentials made this structure. NEP89 quenched the two films, and PET-MAD relaxed them, and then, with every mass set to 25 u, melted the middle of the stack at 5000 K, held it at 3200 K for 4.5 ps, cooled it to 1400 K in 9 ps and then to 100 K, and relaxed it. r²SCAN at 500 eV (PAW, Γ point, dipole correction) then relaxed it for up to 12 steps, towards 0.12 eV/Å. Atoms tagged 0 stayed where the potentials put them, and those tagged 2 moved as one body. The undoped stacks' and crystalline oxides' values were calculated beforehand in the DFT code, with the same PAW files. A threshold shift is the vacuum step of a blank, which is the same stack with a layer of HfO₂, less this stack's.", "check_against_measurements": "This method missed its check: for six elements, differences between mean shifts were 0.32 V off, where 0.25 was allowed and predicting no change gives 0.44. That supports a large change's direction, and not its size. The other quantities are unchecked. No measured shift was compared for Ga. No measured shift was compared for Mo.", "limits": "There is no silicon channel, gate metal or fixed charge, and the layer was put at the interface by hand. The potentials have no explicit long-range electrostatics. PET-MAD's energies favour large dipoles more than r²SCAN's do, so it probably exaggerates differences between layers. The slab's free faces can set its gap. The melt's height is fixed by an assumed volume for each oxide, which the added thickness mostly repeats.", "note": "This is one small glass. Its step scatters from glass to glass by 0.6 to 1.2 V, depending on the layer, so only the mean of many is a prediction. A state's shares are as the DFT code divides it among the atoms, and another division would give other shares.", "zero_of_the_shifts": "The blank only adds HfO₂ to HfO₂, which should shift nothing, yet its vacuum step lies 0.26 ± 0.05 V from that of the stack with no layer, for an unknown cause. So the zero of these shifts is unsure by about that much, and those from the blank were mostly more negative than the measured ones.", "threshold_shift_of_all_cells_V": {"mean": 0.204, "standard_error": 0.068, "cells": 126, "mean_from_the_stack_with_no_layer": 0.467}, "r2SCAN": {"vacuum_step_hafnia_less_silica_eV": -1.21, "slab_gap_eV": 2.838, "highest_filled_state_shares": {"O": 0.95, "Si": 0.0, "Hf": 0.05, "Ga": 0.0, "Mo": 0.0}, "lowest_empty_state_shares": {"O": 0.39, "Si": 0.0, "Hf": 0.03, "Ga": 0.01, "Mo": 0.56}, "threshold_shift_V": -0.696, "largest_force_left_eV_per_angstrom": 0.171, "dopants": {"Ga": {"effective_coordination_number": 4.24, "oxygen_bond_angstrom": 1.859, "share_of_its_oxygens_on_Si": 0.22, "share_of_its_oxygens_on_Hf": 0.65}, "Mo": {"effective_coordination_number": 4.01, "oxygen_bond_angstrom": 1.775, "share_of_its_oxygens_on_Si": 0.0, "share_of_its_oxygens_on_Hf": 0.38}}, "Si_O_Si_bridges": 43, "oxygens_on_one_Si": 10, "O_O_bonds": 0}, "structure_from_the_learned_potentials": {"cell_angstrom": [10.5, 10.5, 29.0], "elements": "O O O O O Si O Si O O O O Si O Si O Si O Si O O O O Si O Si Si Si O Si O O O Si O Si Si O Si Si O O Si O O Si O Si O O O O O O O Si Si O O O O Si O O O O O O Si O O Si O Hf O O O O Hf Hf O O Hf O O Hf O O Hf O Hf O O O O O Hf O Hf O O O O O O O Hf O O O Hf Hf Hf O O Hf O Hf Hf O O O Hf Hf Hf O O O O O O Hf Hf Hf O O Hf O O O O O O Hf Ga Ga O O O O Ga O Ga O O O O Mo Ga O O O O O Mo O Ga", "tags": "00010111010101100110000000010110111000000010110111001100010111111011110112222121121122112121222212112222122121122112121222111122211211121111121211111111111111111111111", "positions_angstrom": [[1.98, 3.914, 7.855], [7.871, 2.614, 7.973], [5.545, 5.747, 6.477], [4.661, 7.658, 9.876], [4.013, 0.08, 5.897], [0.858, 1.395, 11.993], [3.512, 5.313, 10.445], [0.706, 4.56, 11.636], [9.98, 6.447, 5.095], [8.415, 2.124, 13.123], [4.756, 4.007, 8.245], [8.493, 1.442, 10.38], [0.583, 4.335, 8.585], [6.596, 9.433, 10.111], [3.868, 8.344, 11.125], [0.914, 9.46, 8.835], [7.845, 2.907, 6.358], [0.439, 2.971, 11.837], [2.095, 10.44, 9.474], [8.814, 4.104, 5.837], [8.344, 1.584, 5.523], [6.611, 7.559, 8.154], [1.002, 4.284, 5.442], [5.262, 9.753, 6.513], [1.362, 9.98, 6.321], [8.335, 0.04, 6.045], [10.143, 5.045, 5.936], [8.562, 0.993, 11.988], [5.351, 8.254, 5.89], [7.066, 4.28, 11.175], [1.612, 1.333, 13.456], [2.798, 0.661, 8.149], [10.217, 5.601, 12.306], [6.1, 9.962, 11.571], [8.915, 5.183, 20.209], [9.176, 7.733, 5.734], [5.084, 4.227, 6.675], [10.095, 8.07, 7.03], [2.203, 3.553, 6.267], [0.196, 9.522, 7.386], [6.27, 3.27, 6.107], [4.989, 9.603, 8.1], [4.797, 2.289, 11.833], [9.394, 0.018, 7.3], [10.074, 0.422, 12.13], [4.576, 4.308, 9.791], [2.123, 1.965, 5.962], [3.374, 5.73, 12.02], [7.486, 10.31, 12.323], [6.296, 3.011, 11.933], [6.756, 10.362, 6.384], [8.835, 9.25, 5.116], [2.936, 7.299, 11.919], [5.057, 8.847, 12.134], [10.26, 2.956, 8.758], [2.582, 0.539, 6.549], [6.294, 7.138, 6.607], [3.025, 9.515, 10.416], [7.734, 7.048, 5.926], [5.996, 4.976, 10.238], [8.344, 3.95, 10.253], [1.959, 6.048, 19.344], [7.494, 4.995, 12.542], [2.107, 4.781, 12.512], [1.591, 1.031, 10.584], [10.331, 5.324, 7.538], [4.234, 2.867, 10.435], [0.822, 4.939, 10.062], [8.758, 2.664, 9.333], [5.161, 0.762, 11.547], [3.7, 4.014, 5.859], [5.738, 8.549, 9.073], [8.735, 6.775, 16.504], [1.884, 7.384, 22.377], [5.382, 0.702, 23.905], [0.134, 1.015, 22.078], [5.381, 3.509, 23.842], [8.896, 7.976, 20.185], [8.885, 2.134, 22.372], [2.382, 3.271, 14.368], [0.584, 2.826, 17.916], [1.882, 0.702, 23.9], [3.703, 9.016, 19.593], [7.115, 7.055, 18.592], [5.386, 8.762, 23.851], [5.385, 7.386, 22.381], [3.821, 2.482, 18.31], [2.667, 2.089, 15.931], [3.635, 10.05, 23.476], [10.388, 8.18, 18.124], [0.136, 10.052, 23.474], [1.866, 2.364, 20.095], [3.634, 1.016, 22.084], [8.884, 5.949, 23.902], [5.379, 5.948, 23.904], [7.138, 8.794, 21.899], [4.105, 8.655, 16.122], [0.134, 6.268, 22.082], [5.418, 1.098, 18.738], [4.944, 7.216, 14.988], [1.882, 5.948, 23.898], [3.634, 6.269, 22.082], [1.88, 3.509, 23.837], [7.133, 6.27, 22.089], [5.44, 5.484, 16.809], [3.627, 3.538, 21.887], [0.131, 4.798, 23.467], [5.273, 7.562, 20.305], [0.134, 8.789, 21.896], [0.621, 3.756, 15.022], [0.127, 3.74, 19.737], [3.63, 4.798, 23.468], [5.383, 2.134, 22.375], [8.99, 2.536, 20.246], [8.948, 1.645, 16.414], [7.135, 10.052, 23.48], [5.61, 4.777, 19.572], [1.883, 2.134, 22.369], [6.926, 8.709, 19.767], [1.887, 8.76, 23.846], [8.883, 3.51, 23.841], [0.129, 3.54, 21.884], [9.692, 3.418, 16.354], [0.127, 9.278, 19.796], [2.097, 1.402, 18.084], [5.336, 2.371, 20.322], [7.132, 3.543, 21.889], [7.134, 1.019, 22.091], [8.886, 8.761, 23.854], [3.234, 4.866, 15.344], [1.887, 4.842, 20.435], [7.132, 4.799, 23.473], [7.431, 3.778, 19.723], [3.749, 3.796, 19.832], [1.932, 10.148, 19.422], [8.889, 0.703, 23.902], [9.085, 6.448, 18.587], [5.272, 10.128, 20.132], [1.988, 7.54, 20.05], [9.662, 0.244, 19.102], [3.928, 10.419, 17.856], [3.643, 8.792, 21.895], [7.06, 10.207, 18.378], [8.885, 7.388, 22.382], [2.244, 0.511, 15.05], [5.298, 6.326, 18.554], [4.551, 7.993, 18.044], [5.883, 3.9, 14.732], [2.31, 7.96, 16.347], [6.963, 8.991, 15.811], [8.947, 5.611, 13.518], [0.576, 5.669, 18.574], [7.345, 3.41, 13.765], [8.787, 4.396, 17.952], [7.046, 2.283, 18.347], [3.373, 5.612, 18.676], [4.555, 5.485, 13.055], [4.901, 5.388, 15.111], [0.777, 8.83, 16.647], [9.89, 9.061, 15.398], [8.562, 4.4, 14.854], [1.268, 0.102, 16.621], [8.24, 7.299, 13.8], [3.659, 9.991, 14.797], [8.374, 8.1, 15.394], [3.901, 2.611, 13.092], [8.405, 0.98, 18.004]]}, "structure_after_r2SCAN": {"cell_angstrom": [10.5, 10.5, 29.0], "elements": "O O O O O Si O Si O O O O Si O Si O Si O Si O O O O Si O Si Si Si O Si O O O Si O Si Si O Si Si O O Si O O Si O Si O O O O O O O Si Si O O O O Si O O O O O O Si O O Si O Hf O O O O Hf Hf O O Hf O O Hf O O Hf O Hf O O O O O Hf O Hf O O O O O O O Hf O O O Hf Hf Hf O O Hf O Hf Hf O O O Hf Hf Hf O O O O O O Hf Hf Hf O O Hf O O O O O O Hf Ga Ga O O O O Ga O Ga O O O O Mo Ga O O O O O Mo O Ga", "tags": "00010111010101100110000000010110111000000010110111001100010111111011110112222121121122112121222212112222122121122112121222111122211211121111121211111111111111111111111", "positions_angstrom": [[1.98, 3.914, 7.855], [7.871, 2.614, 7.973], [5.545, 5.747, 6.477], [4.71, 7.776, 9.931], [4.013, 0.08, 5.897], [0.92, 1.556, 11.937], [3.561, 5.524, 10.307], [0.687, 4.628, 11.534], [9.98, 6.447, 5.095], [8.47, 2.19, 13.154], [4.756, 4.007, 8.245], [8.512, 1.531, 10.407], [0.583, 4.335, 8.585], [6.733, 9.436, 10.066], [3.921, 8.496, 11.147], [0.914, 9.46, 8.835], [7.845, 2.907, 6.358], [0.317, 3.074, 11.726], [2.063, 10.485, 9.468], [8.814, 4.104, 5.837], [8.344, 1.584, 5.523], [6.611, 7.559, 8.154], [1.002, 4.284, 5.442], [5.262, 9.753, 6.513], [1.362, 9.98, 6.321], [8.335, 0.04, 6.045], [10.143, 5.045, 5.936], [8.652, 1.088, 12.005], [5.351, 8.254, 5.89], [7.138, 4.448, 11.091], [1.834, 1.619, 13.26], [2.798, 0.661, 8.149], [10.335, 5.807, 12.141], [6.232, 10.082, 11.473], [9.586, 5.742, 19.81], [9.176, 7.733, 5.734], [5.084, 4.227, 6.675], [10.095, 8.07, 7.03], [2.203, 3.553, 6.267], [0.196, 9.522, 7.386], [6.27, 3.27, 6.107], [4.989, 9.603, 8.1], [4.992, 2.378, 11.774], [9.394, 0.018, 7.3], [10.168, 0.543, 12.155], [4.605, 4.436, 9.759], [2.123, 1.965, 5.962], [3.374, 5.821, 11.894], [7.579, 10.388, 12.308], [6.442, 3.174, 11.859], [6.756, 10.362, 6.384], [8.835, 9.25, 5.116], [3.066, 7.405, 11.984], [5.112, 9.079, 12.098], [10.26, 2.956, 8.758], [2.582, 0.539, 6.549], [6.294, 7.138, 6.607], [2.987, 9.603, 10.462], [7.734, 7.048, 5.926], [6.026, 5.119, 10.18], [8.387, 4.069, 10.157], [2.624, 6.618, 18.953], [7.584, 5.226, 12.429], [2.147, 4.791, 12.269], [1.558, 1.147, 10.487], [10.331, 5.324, 7.538], [4.226, 3.086, 10.547], [0.864, 5.022, 9.984], [8.762, 2.712, 9.324], [5.398, 0.929, 11.23], [3.7, 4.014, 5.859], [5.793, 8.59, 9.069], [9.25, 7.232, 16.096], [2.588, 7.984, 21.972], [6.086, 1.301, 23.5], [0.838, 1.614, 21.673], [6.085, 4.108, 23.438], [9.585, 8.482, 19.813], [9.589, 2.734, 21.967], [2.972, 3.87, 14.154], [1.165, 3.324, 17.584], [2.586, 1.301, 23.495], [4.35, 9.66, 19.197], [7.779, 7.701, 18.195], [6.089, 9.361, 23.446], [6.089, 7.985, 21.976], [4.499, 3.095, 17.899], [3.209, 2.574, 15.654], [4.339, 10.649, 23.071], [10.992, 8.702, 17.697], [0.84, 10.651, 23.069], [2.594, 2.963, 19.698], [4.337, 1.615, 21.68], [9.588, 6.548, 23.497], [6.083, 6.547, 23.5], [7.842, 9.393, 21.495], [4.668, 8.969, 15.636], [0.838, 6.867, 21.678], [6.07, 1.693, 18.33], [5.303, 7.4, 14.487], [2.586, 6.547, 23.493], [4.337, 6.868, 21.677], [2.584, 4.108, 23.432], [7.837, 6.869, 21.684], [6.149, 6.044, 16.589], [4.331, 4.137, 21.482], [0.835, 5.397, 23.062], [5.966, 8.198, 19.879], [0.837, 9.388, 21.492], [1.163, 4.279, 14.747], [0.805, 4.319, 19.363], [4.334, 5.398, 23.064], [6.086, 2.733, 21.971], [9.674, 3.114, 19.852], [9.619, 2.067, 16.044], [7.839, 10.651, 23.076], [6.3, 5.396, 19.241], [2.586, 2.733, 21.964], [7.648, 9.348, 19.366], [2.591, 9.359, 23.441], [9.586, 4.109, 23.436], [0.833, 4.139, 21.479], [10.259, 3.873, 16.048], [0.78, 9.786, 19.392], [2.771, 1.946, 17.683], [6.048, 2.976, 19.906], [7.836, 4.142, 21.485], [7.838, 1.618, 21.686], [9.589, 9.36, 23.449], [3.715, 5.232, 15.593], [2.564, 5.436, 20.065], [7.836, 5.398, 23.068], [8.092, 4.333, 19.322], [4.422, 4.38, 19.43], [2.534, 10.722, 19.07], [9.592, 1.302, 23.497], [9.73, 6.992, 18.194], [5.978, 10.729, 19.729], [2.653, 8.118, 19.64], [10.134, 0.684, 18.856], [4.517, 11.051, 17.58], [4.346, 9.391, 21.49], [7.656, 10.741, 17.879], [9.589, 7.987, 21.977], [2.892, 1.026, 14.677], [5.955, 6.983, 18.302], [5.059, 8.554, 17.622], [6.143, 4.131, 14.645], [2.803, 8.429, 15.784], [7.2, 9.227, 15.482], [9.054, 5.953, 13.311], [1.239, 6.221, 18.186], [7.612, 3.631, 13.704], [9.392, 4.964, 17.572], [7.73, 2.842, 17.928], [4.056, 6.194, 18.318], [4.345, 5.302, 13.072], [5.325, 5.692, 15.092], [1.289, 9.345, 16.163], [10.203, 9.582, 15.108], [8.883, 4.688, 14.629], [1.892, 0.562, 16.262], [8.585, 7.714, 13.466], [4.321, 10.479, 14.523], [8.741, 8.544, 15.049], [4.214, 2.516, 13.133], [9.04, 1.479, 17.634]]}, "run_times": ["melt and quench of 2 cells with the learned potential PET-MAD, 64 runs (167 atoms): 2,276 to 6,122 s each on 4 vCPUs (AMD EPYC, Intel Xeon).", "r²SCAN relaxation, 128 runs (167 atoms): 87 to 890 s each on 16 vCPUs (AMD EPYC, Intel Xeon).", "HSE06 single point, 4 runs (167 atoms): 673 to 1,024 s each on 16 vCPUs (AMD EPYC, Intel Xeon)."]}